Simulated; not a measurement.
{"formula": "LaPt2Ge2", "space_group": "P4/nmm", "property": "plasma frequency and Fermi velocity", "method": {"name": "r²SCAN", "program": "The DFT code and BoltzTraP2 26.3.1", "known_error": "In our tests on 28 metals, its plasma frequencies missed the measured ones by 13% in the median and were mostly too high, most of all in the magnets Fe and FeSn, at 1.7 and 2.6 times the measured."}, "notes": ["BoltzTraP2 interpolated the bands from 270 irreducible k-points. The sums over the Fermi surface are at 300 K, without spin–orbit coupling. The plasma frequency is Drude's, unscreened. All electrons are taken to have one mean free path λ, which isn't calculated. Correlations that make electrons heavier are left out.", "The remaining notes are on the crystal's structure and ground state.", "A real form can lie above another if it is made at high pressure or temperature. DFT can also misrank two forms, as r²SCAN puts rutile above anatase, and hcp Co above bcc."], "caution": "The crystal's structure or ground state is in some doubt; see the notes after the results.", "values": {"plasma_frequency_eV": 4.48, "rms_fermi_velocity_1e5_m_per_s": 5.4, "resistivity_times_mean_free_path_1e-16_ohm_m2": 14.0, "lowest_plasma_frequency_eV": 2.1, "highest_plasma_frequency_eV": 5.28, "resistivity_times_mean_free_path_along_best_axis_1e-16_ohm_m2": 10.2, "resistivity_times_mean_free_path_along_worst_axis_1e-16_ohm_m2": 56.9}, "structure": {"origin_choice": 2, "cell": {"a": 4.424, "c": 9.946}, "sites": [["La", "2c", 0.25, 0.25, 0.2547], ["Pt", "2a", 0.75, 0.25, 0], ["Pt", "2c", 0.25, 0.25, 0.6208], ["Ge", "2b", 0.75, 0.25, 0.5], ["Ge", "2c", 0.25, 0.25, 0.8719]], "relaxed_in": "r²SCAN", "starting_structure": "a calculated one from the Materials Project"}, "ground_state": {"method": "r²SCAN", "program": "dft", "energy_above_hull_meV_per_atom": 12, "magnetic_order": "none"}, "notes_on_the_results": {"notes": ["The plasma frequency is 5.28 eV in the ab plane and 2.10 along c, with a root mean square of 4.48. On their own k-mesh, these sums have 0.51 states per eV and atom at the Fermi level.", "The resistivity times λ is 10.2 × 10⁻¹⁶ Ω m² in the ab plane and 56.9 along c, with a harmonic mean of 14.0.", "The remaining notes are on the crystal's structure and ground state.", "The crystal lies 12 meV per atom above another structure of this formula, one from the Materials Project in space group P2_1/c."]}, "run_times": {"this_property": ["r²SCAN single point with band energies (10 atoms, 256 k-points, bands at 50 k-points): 44 s on 4 vCPUs (Intel Xeon).", "r²SCAN single point with band energies, 4 runs (10 atoms, 256 k-points): from 12 s (bands at 126 k-points) to 19 s (bands at 320 k-points) on 16 vCPUs (AMD EPYC), summing to 59 s.", "BoltzTraP2, band interpolation and Boltzmann transport, 3 runs (10 atoms): from 4 s (7 bands, 50 irreducible k-points) to 5 s (6 bands, 270 irreducible k-points) on 4 vCPUs (AMD EPYC), summing to 14 s.", "Together these used 20 vCPU-minutes."]}}